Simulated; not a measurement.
{"formula": "HfTiRh6", "space_group": "P4/mmm", "property": "relaxed structure and formation energy", "method": {"name": "r²SCAN", "program": "dft", "known_error": "On alloys and other crystals with few anions or none in our tests, it missed measured formation enthalpies by 0.05 eV per atom and volumes by 1.5% on average. Its competing phases and elements may have used any of our builds. Put on one zero, their energies agreed within 0.13 meV per atom in nine of ten, but about one magnetic run in fifty ended in another state."}, "notes": ["A learned potential took the relaxation's first steps, and DFT finished it. No distortion of lower symmetry was looked for, except any that an order of spins or orbitals brings, so the crystal may be unstable against one.", "The values with spin–orbit coupling rest on a further run, with no atom moved. All the others leave it out.", "The hull is built from a list of measured and predicted phases of these elements, in the same method. Most of those were relaxed by a learned potential and then loosely by DFT, which in a few left the potential's cell as it was.", "In our tests the cohesive energies of 22 transition metals missed by 0.4 eV per atom on average, and a compound carries its elements' errors in proportion.", "The states at the Fermi level are averaged over about 0.1 eV.", "A label such as Rh1 counts that element's sites, in the structure's order.", "The formation energy is relative to hcp Hf, ω-Ti (lower in r²SCAN than its usual form) and fcc Rh.", "Our list of phases has no other structure of this formula, so none was compared."], "structure": {"cell": {"a": 5.482, "c": 3.856}, "sites": [["Hf", "1a", 0, 0, 0], ["Ti", "1c", 0.5, 0.5, 0], ["Rh", "2f", 0, 0.5, 0], ["Rh", "4k", 0.256, 0.256, 0.5]], "relaxed_in": "r²SCAN", "before_relaxation": {"source": "a guess, made by putting other elements into another crystal's structure, and relaxing or resizing it with learned potentials", "space_group": "P4/mmm", "cell": {"a": 5.484, "c": 3.863}, "sites": [["Hf", "1a", 0, 0, 0], ["Ti", "1c", 0.5, 0.5, 0], ["Rh", "2f", 0, 0.5, 0], ["Rh", "4k", 0.2556, 0.2556, 0.5]]}}, "values": {"formation_energy_eV_per_atom": -0.718, "energy_above_hull_meV_per_atom": 7, "cohesive_energy_eV_per_atom": 6.18, "band_gap_eV": 0.0, "states_at_fermi_level_per_eV_per_atom": 0.85, "unenhanced_sommerfeld_coefficient_mJ_per_K2_per_mol_of_atoms": 1.99, "density_g_per_cm3": 12.09, "volume_Å3_per_atom": 14.49, "magnetic_order": "none", "formation_energy_with_spin_orbit_eV_per_atom": -0.717, "band_gap_with_spin_orbit_eV": 0.0, "states_at_fermi_level_with_spin_orbit_per_eV_per_atom": 0.86, "dimensions_of_bonding": 3, "is_polar": false, "nearest_neighbours_Å": {"Rh–Rh": 2.67, "Ti–Rh": 2.7, "Hf–Rh": 2.74}, "neighbours": {"Hf": "12 Rh (4 at 2.74 and 8 at 2.77 Å) [cuboctahedron]", "Ti": "12 Rh (8 at 2.70 and 4 at 2.74 Å) [cuboctahedron]", "Rh1": "8 Rh at 2.73 Å, 2 Hf at 2.74 Å and 2 Ti at 2.74 Å [cuboctahedron]", "Rh2": "8 Rh (2 at 2.67, 4 at 2.73 and 2 at 2.81 Å), 2 Ti at 2.70 Å and 2 Hf at 2.77 Å [cuboctahedron]"}, "shortest_distances_of_other_pairs_Å": {"Hf–Hf": 3.86, "Ti–Ti": 3.86, "Hf–Ti": 3.88}, "lowest_mixture_of_other_formulas": [{"formula": "TiRh3", "space_group": "Pm-3m", "share_of_atoms": 0.5, "formation_energy_eV_per_atom": -0.671, "structure_is_from": "the Materials Project"}, {"formula": "HfRh3", "space_group": "Pm-3m", "share_of_atoms": 0.5, "formation_energy_eV_per_atom": -0.779, "structure_is_from": "the Materials Project"}], "energy_above_that_mixture_meV_per_atom": 7}, "notes_on_the_results": {"notes": ["The relaxed crystal is itself among the listed phases, one built by analogy with a form of HfTiIr₆.", "No lower state came from starting with parallel spins."]}, "run_times": {"relaxation_and_ground_state": ["The learned potential PET-MAD, first guess at the structure, which DFT may not use (8 atoms): 12 s on 4 vCPUs (AMD EPYC).", "r²SCAN single point, 5 runs (8 atoms): from 8 s (300 k-points, light settings) to 16 s (784 k-points) on 4 vCPUs (AMD EPYC), summing to 61 s.", "r²SCAN relaxation (8 atoms, 320 k-points, 6 steps): 19 s on 4 vCPUs (AMD EPYC).", "r²SCAN single point with band energies (8 atoms, 350 k-points, bands at 194 k-points): 18 s on 4 vCPUs (AMD EPYC).", "r²SCAN single point with density of states (8 atoms, 250 k-points, 2,000-point k-mesh for the density of states): 23 s on 4 vCPUs (AMD EPYC).", "r²SCAN+SOC single point with density of states (8 atoms, 250 k-points, 2,000-point k-mesh for the density of states): 24 s on 16 vCPUs (AMD EPYC).", "Together these used 15 vCPU-minutes."]}}